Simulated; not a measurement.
{"formula": "Ca3Ag3Al", "space_group": "C2/m", "property": "electric field gradients and quadrupole couplings", "method": {"name": "r²SCAN", "program": "dft", "known_error": "In our tests on 74 crystals, 83 quadrupole couplings of various elements lay typically 10% from the measured ones, and within 25% four times in five, though small ones can be far off."}, "notes": ["The gradients are for atoms at rest. Vzz is the tensor's principal value of largest size. A coupling is the size of eQVzz/h, for the isotope's tabulated quadrupole moment Q (Stone, IAEA, INDC(NDS)-0833, 2021). A site's number counts its element's sites in the structure's order."], "caution": "Some of these results are doubtful; see the notes after them.", "structure": {"cell": {"a": 11.293, "b": 4.438, "c": 15.068, "beta": 110.09}, "sites": [["Ca", "4i", 0.0238, 0, 0.3838], ["Ca", "4i", 0.1056, 0, 0.9214], ["Ca", "4i", 0.246, 0, 0.2335], ["Ag", "4i", 0.3656, 0, 0.4568], ["Ag", "4i", 0.3911, 0, 0.9209], ["Ag", "4i", 0.4571, 0, 0.7582], ["Al", "4i", 0.2585, 0, 0.5918]], "relaxed_in": "r²SCAN", "starting_structure": "a calculated one from the Alexandria database"}, "values": {"sites": {"Ca1": {"Vzz_1e21_V_per_m2": 1.41, "asymmetry": 0.41, "isotope": "43Ca", "quadrupole_coupling_size_MHz": 1.39, "highest_NQR_line_MHz": 0.293}, "Ca2": {"Vzz_1e21_V_per_m2": 0.54, "asymmetry": 0.32, "isotope": "43Ca", "quadrupole_coupling_size_MHz": 0.534, "highest_NQR_line_MHz": 0.113}, "Ca3": {"Vzz_1e21_V_per_m2": -0.88, "asymmetry": 0.19, "isotope": "43Ca", "quadrupole_coupling_size_MHz": 0.865, "highest_NQR_line_MHz": 0.185}, "Ag1": {"Vzz_1e21_V_per_m2": 4.94, "asymmetry": 0.9}, "Ag2": {"Vzz_1e21_V_per_m2": 4.43, "asymmetry": 0.74}, "Ag3": {"Vzz_1e21_V_per_m2": -7.2, "asymmetry": 0.52}, "Al": {"Vzz_1e21_V_per_m2": 1.64, "asymmetry": 0.28, "Vzz_axis": "along c", "isotope": "27Al", "quadrupole_coupling_size_MHz": 5.83, "highest_NQR_line_MHz": 1.72}}}, "ground_state": {"method": "r²SCAN", "program": "dft", "energy_above_hull_meV_per_atom": 33, "magnetic_order": "none"}, "notes_on_the_results": {"notes": ["At Al, a coarser mesh of k-points changes the gradient by 5%.", "By Löwdin's projections, Al's p orbital along the axis of Vzz holds 0.83 electrons, and the two across it 0.95 each on average. These counts move charge from anions to cations, so they compare only between sites with like neighbours, and to about 0.03 electron. In our tests an imbalance of under 0.2 electron followed the gradient poorly.", "At Ca1, Ca2, Ca3, Ag1, Ag2 and Ag3, a coarser mesh of k-points may change the gradient by up to a quarter, or by 0.04 × 10²¹ V/m² where it is small.", "Where the asymmetry is near 1, Vzz's sign and axis say little."]}, "run_times": {"this_property": ["r²SCAN single point with electric field gradients, 2 runs (14 atoms): 18 s (288 k-points) and 30 s (576 k-points) on 16 vCPUs (AMD EPYC).", "r²SCAN single point (14 atoms, 288 k-points): 22 s on 16 vCPUs (AMD EPYC).", "Together these used 19 vCPU-minutes."]}}